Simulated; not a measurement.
{"formula": "Na2C3O2", "space_group": "C2/c", "property": "electric field gradients and quadrupole couplings", "method": {"name": "r²SCAN", "program": "dft", "known_error": "In our tests on 74 crystals, 83 quadrupole couplings of various elements lay typically 10% from the measured ones, and within 25% four times in five, though small ones can be far off."}, "notes": ["The gradients are for atoms at rest. Vzz is the tensor's principal value of largest size. A coupling is the size of eQVzz/h, for the isotope's tabulated quadrupole moment Q (Stone, IAEA, INDC(NDS)-0833, 2021). A site's number counts its element's sites in the structure's order.", "The remaining notes are on the crystal's structure and ground state.", "The gap in r²SCAN is typically 20 to 30% too narrow, by our tests."], "values": {"sites": {"Na": {"Vzz_1e21_V_per_m2": -0.74, "asymmetry": 0.44, "Vzz_axis": "towards a neighbouring O", "isotope": "23Na", "quadrupole_coupling_size_MHz": 1.86, "highest_NQR_line_MHz": 0.96}, "C1": {"Vzz_1e21_V_per_m2": 3.37, "asymmetry": 0.02}, "C2": {"Vzz_1e21_V_per_m2": -2.67, "asymmetry": 0.13}, "C3": {"Vzz_1e21_V_per_m2": -6.38, "asymmetry": 0.28}, "O": {"Vzz_1e21_V_per_m2": -13.1, "asymmetry": 0.58, "isotope": "17O", "quadrupole_coupling_size_MHz": 8.11, "highest_NQR_line_MHz": 2.3}}}, "structure": {"cell": {"a": 9.314, "b": 7.281, "c": 6.322, "beta": 119.44}, "sites": [["Na", "8f", 0.1858, 0.1211, 0.2333], ["C", "4e", 0, 0.495, 0.25], ["C", "4e", 0, 0.6949, 0.25], ["C", "4e", 0, 0.8647, 0.25], ["O", "8f", 0.1376, 0.4147, 0.3331]], "relaxed_in": "r²SCAN", "starting_structure": "a measured one from the Crystallography Open Database"}, "ground_state": {"method": "r²SCAN", "program": "dft", "energy_above_hull_meV_per_atom": 327, "magnetic_order": "none"}, "run_times": {"this_property": ["r²SCAN single point with electric field gradients (14 atoms, 245 k-points): 4 s on 16 vCPUs (AMD EPYC)."]}}